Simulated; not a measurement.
{"step": "Ta((CH3)3CN)(N(CH3)2)3(NH3)* → Ta((CH3)3CN)(N(CH3)2)3* + NH3*", "face": "ε-TaN(10-11)", "about": "Part of a network of reactions for the thermal atomic layer deposition of TaN on itself. The slab was cut from the crystal at rev-vdW-DF2's lattice (a = 5.210, c = 2.913 Å), and is 9.2 Å thick, with its lowest 58% of atoms held and N outermost. In rev-vdW-DF2 it had the lowest surface energy of 12 endings with the film's own formula, of 4 low-index faces that aren't polar, each in its smallest cell. In rev-vdW-DF2's tests of this slab with Cl, CO and an adatom, a finer k-mesh than the energies' moved an energy of adsorption by up to 0.02 eV (0.7%), a wider cell (where the site was the same) by 0.006 eV (0.3%), and more held layers by 0.03 eV (1.1%), where the percentages are of those energies' mean size. Vibrations are taken on a rigid slab, so by the reduced mass the stretch of a bond to one of its N, other than H's, can be a quarter or more too low. The film is taken to be this form of the crystal, though it may grow in another, or be amorphous.", "method": "Plane-wave PAW DFT in our DFT code. rev-vdW-DF2 made the structures and vibrations, from starts that learned potentials proposed, and r²SCAN+rVV10, optB88-vdW and RPBE are single points on those structures. optB88-vdW is close kin to rev-vdW-DF2, so their agreement shows little, and RPBE has no dispersion, so it binds large fragments too weakly. A star marks what is adsorbed. Each fragment is alone in its cell on a clean face, where a film that grows is crowded and rough. Energies are electronic, with no zero-point energy unless they say so. The slab is Ta84N84, with its lowest 98 atoms held, in a cell of 1.96 nm² by 27.5 Å, with a dipole correction. Its k-mesh is 2×2 shifted for structures and 2×2 shifted for energies, which are extrapolated from a Gaussian smearing of 0.2 eV. Each energy had a search for lower electronic states. rev-vdW-DF2's also tested for a magnet, and the other methods have spin only where it found one. Wavenumbers are with the slab held still, so by the reduced mass the stretch of a bond to one of its atoms is too low, by up to about half where that atom is much the lighter. Reactants and products are each at their lowest found, and apart, from runs that aren't among those timed here. For a metal complex that any cycle doses, a whole silane, H2, O2, O3 and N2O, that is only among the forms in which it lands from the gas. Atoms count as bonded within 1.22 times the sum of their covalent radii plus 0.1 Å, and hollows of different stacking aren't told apart.", "search": "The learned potential PET-MAD began 18 scans and 40 guesses with the bonds half made, and refined the lowest, which it also tried at 24 other places. Another learned potential climbed from 32 copies of the lowest tops. DFT tried 4 of the lowest paths, and a lower one may exist. Moves between sites and conformers are taken to be faster than the step. One calculator jumped between all these structures, which is the likely cause of any warning on its trajectory's energy.", "known_errors": ["Against 15 barriers of small molecules on Ru, Rh, Ir and NiAl, derived from measurements (three are those of functionals that match molecular beams, one of them RPBE), the mean absolute error was 0.41 eV (46% of the mean size) in rev-vdW-DF2, 0.50 (55%) in r²SCAN+rVV10, 0.35 (39%) in optB88-vdW and 0.16 (18%) in RPBE. On average rev-vdW-DF2 put the 7 from the gas 0.56 eV (77%) too low, the 5 splittings on the surface 0.29 eV (31%) too low and the 3 recombinations 0.28 eV (22%) too high. In rev-vdW-DF2, 29 differences between them of over 0.2 eV (0.87 on average) were 58% off, and 86% had the right sign. So rev-vdW-DF2 missed our pass mark (0.2 eV and 25%, with differences under 50% off and 85% right in sign). RPBE met it. Trends between faces are barely tested. No measured case had a halogen, a precursor or a large ligand, or was on Mo or a silicide.", "In all 26 whole reactions that were checked against tabulated enthalpies (of metal halides, carbonyls and RuO₄), all four methods put the way from the gaseous precursor to the film too far uphill, by a mean 1.6 to 1.9 eV a molecule (47% to 57% of the mean size). Their spread doesn't show this error, and how it's shared among the steps is unknown.", "A random 162 steps were searched again on PET-MAD alone, about three times as hard and from another seed. In rev-vdW-DF2 its top was over 0.1 eV lower (about 14% of a typical barrier) in 24, and that much higher in 11. Only 10 of the lower ones were converged saddles that lead to the products, and those were at most 0.5 eV lower.", "As a test of the program alone, VASP made r²SCAN+rVV10 single points on the same structures for 1099 steps of smaller fragments without spin. Its barriers differed from our DFT code's by a mean 0.004 eV (0.6% of their mean size), and by at most 0.03."], "outcome": "The top is a saddle that was converged on DFT's forces, with a negative curvature along its mode. DFT relaxations from its two sides gave the structures before and after it. Those could stop at 0.05 eV/Å, so either may be a shelf and no true minimum.", "top_above_the_reactants_eV": {"rev-vdW-DF2": 0.32, "r²SCAN+rVV10": 0.34, "optB88-vdW": 0.31, "RPBE": 0.25, "range": "0.09 eV, 30% of their mean size (0.03 eV without RPBE)"}, "reaction_energy_eV": {"rev-vdW-DF2": -1.63, "r²SCAN+rVV10": -1.7, "optB88-vdW": -1.61, "RPBE": -1.78, "range": "0.17 eV, 10% of their mean size (0.09 eV without RPBE)", "signs": "agree"}, "rates": {"about": "By transition-state theory, at kT/h over the highest in free energy of the top and the two sides, with no tunnelling, diffusion or count of equivalent paths. Where two fragments meet, a constant is per site, and is to be multiplied by both coverages. The adsorbate's atoms vibrate harmonically on a rigid slab, with imaginary modes and those under 50 cm⁻¹ raised to that, which understates the entropy of what is loosely bound.", "°C": [200, 300, 400], "forward": {"rev-vdW-DF2_zero_point_change_to_the_top_eV": -0.05, "rev-vdW-DF2_prefactor_over_the_top_at_300_°C_per_s": "2.1e+13", "log10_rate_constant_per_s": {"rev-vdW-DF2": [10.4, 11.0, 11.4], "r²SCAN+rVV10": [10.2, 10.8, 11.2], "optB88-vdW": [10.5, 11.0, 11.4], "RPBE": [11.2, 11.6, 11.9], "range": [1.0, 0.8, 0.7], "range_without_RPBE": [0.3, 0.2, 0.2]}}, "backward": {"rev-vdW-DF2_zero_point_change_to_the_top_eV": -0.09, "rev-vdW-DF2_prefactor_over_the_top_at_300_°C_per_s": "2.4e+12", "log10_rate_constant_per_s": {"rev-vdW-DF2": [-7.5, -4.0, -1.6], "r²SCAN+rVV10": [-8.5, -4.8, -2.2], "optB88-vdW": [-7.2, -3.7, -1.3], "RPBE": [-8.3, -4.6, -2.1], "range": [1.3, 1.1, 0.9], "range_without_RPBE": [1.3, 1.1, 0.9]}}}, "in_rev-vdW-DF2": {"apart": {"Ta((CH3)3CN)(N(CH3)2)3(NH3)*": "Ta to 1 N and 2 Ta; C to 1 Ta; H to 1 Ta; N to 1 Ta (×2)", "Ta((CH3)3CN)(N(CH3)2)3*": "Ta to 4 Ta; N to 1 Ta (×2)", "NH3*": "N to 1 Ta"}, "along_the_path": {"before": {"eV_against_the_top_on_the_structures_mesh": -0.32, "parting_Ta1–N43_Å": 2.39, "bonded": "Ta to 1 N and 2 Ta; C to 1 Ta; H to 1 Ta; N to 1 Ta (×2)"}, "top": {"eV_against_the_top_on_the_structures_mesh": 0.0, "parting_Ta1–N43_Å": 3.24, "bonded": "Ta to 1 N and 2 Ta; C to 1 Ta; H to 1 Ta; N to 1 Ta (×2)"}, "after": {"eV_against_the_top_on_the_structures_mesh": -1.75, "parting_Ta1–N43_Å": 5.38, "bonded": "Ta to 1 N and 2 Ta; C to 1 Ta; H to 1 Ta; N to 1 Ta (×3)"}}, "at_the_top": {"bonds_to_the_slab_Å": {"Ta1–N(s)": [2.08], "Ta1–Ta(s)": [3.27, 3.39], "C11–Ta(s)": [2.67], "H13–Ta(s)": [2.25], "N20–Ta(s)": [2.29], "N38–Ta(s)": [2.27]}, "own_bonds_Å": {"C2–C6": 1.55, "C6–C7": 1.54, "C6–C11": 1.54, "Ta1–N15": 1.8, "C6–N15": 1.46, "Ta1–N20": 2.52, "C16–N20": 1.49, "N20–C21": 1.49, "Ta1–N29": 2.04, "C25–N29": 1.46, "N29–C30": 1.46, "Ta1–N38": 2.3, "C34–N38": 1.48, "N38–C39": 1.48}, "bader_charge_e": -0.17, "bader_charges_e": {"Ta1": 2.4, "C2": 0.03, "C6": 0.4, "C7": 0.02, "C11": -0.08, "N15": -1.17, "C16": 0.28, "N20": -1.14, "C21": 0.26, "C25": 0.35, "N29": -1.13, "C30": 0.33, "C34": 0.29, "N38": -1.17, "C39": 0.29, "N43": -1.09}, "work_function_eV": {"clean": 4.27, "with_it": 3.28}, "d_band_centre_of_the_bonded_atoms_when_clean_eV": 0.83, "largest_move_of_a_slab_atom_Å": 0.19, "wavenumbers_cm-1": "146i 50 57 66 78 91 94 102 106 118 130 131 155 173 178 181 187 193 198 211 212 222 225 238 239 244 252 268 282 291 297 301 315 319 325 333 340 369 375 401 416 427 454 469 484 486 511 536 567 594 794 857 873 890 902 941 959 969 987 990 1001 1030 1042 1063 1069 1073 1080 1089 1106 1110 1117 1128 1130 1173 1174 1184 1190 1222 1224 1283 1344 1367 1374 1377 1381 1395 1399 1402 1409 1412 1414 1422 1426 1430 1434 1435 1437 1440 1443 1446 1450 1452 1456 1465 1467 1497 1510 1579 2754 2858 2864 2875 2879 2884 2890 2895 2896 2897 2919 2923 2935 2943 2944 2949 2962 3002 3009 3014 3027 3028 3033 3034 3059 3064 3077 3099 3346 3444", "structure_Å": "Ta1 0.00 0.00 2.05; C2 3.21 -0.09 4.19; H3 2.36 -0.13 4.88; H4 4.09 -0.48 4.71; H5 3.40 0.96 3.92; C6 2.95 -0.94 2.92; C7 2.92 -2.44 3.30; H8 3.88 -2.71 3.78; H9 2.11 -2.66 4.01; H10 2.80 -3.06 2.41; C11 4.18 -0.74 2.02; H12 4.21 0.31 1.66; H13 4.15 -1.52 1.21; H14 5.11 -0.93 2.58; N15 1.70 -0.55 2.28; C16 1.89 2.64 2.40; H17 1.71 2.36 3.46; H18 2.72 2.05 2.01; H19 2.17 3.70 2.38; N20 0.66 2.39 1.60; C21 -0.38 3.27 2.19; H22 -0.13 4.34 2.05; H23 -1.36 3.09 1.72; H24 -0.47 3.10 3.27; C25 -1.61 1.13 4.63; H26 -2.00 1.91 3.97; H27 -1.15 1.63 5.51; H28 -2.46 0.54 5.01; N29 -0.63 0.29 3.97; C30 -0.12 -0.64 4.98; H31 0.34 -0.10 5.83; H32 0.61 -1.34 4.57; H33 -0.95 -1.25 5.40; C34 -0.28 -3.19 2.37; H35 -0.24 -3.13 3.48; H36 0.74 -3.22 1.98; H37 -0.79 -4.14 2.12; N38 -1.02 -2.04 1.80; C39 -2.39 -2.13 2.35; H40 -3.05 -1.40 1.88; H41 -2.39 -1.95 3.44; H42 -2.81 -3.13 2.16; N43 -3.07 1.05 2.07; H44 -3.11 0.60 1.12; H45 -3.29 2.04 1.96; H46 -3.74 0.61 2.70; Ta(s) 1.43 0.06 -0.90; Ta(s) -0.93 -2.08 -0.46; N(s) -0.39 -0.09 0.01; Ta(s) 4.72 -0.24 -0.54; Ta(s) 1.08 3.41 -0.42"}}, "notes": ["Whatever has over nine atoms other than H is in a wider cell than the rest. Each energy is taken against its own cell's clean slab."], "doubts": ["Some of these results are doubtful; see the notes after them."], "notes_on_the_results": {"doubts": ["Ta((CH3)3CN)(N(CH3)2)3(NH3)* has a pose 0.11 eV lower in rev-vdW-DF2 that counts as broken, though its Ta–C distance is only 3.02 Å, so its energy depends on where a bond is taken to end."]}, "run_times": ["a search for a fragment's poses with the learned potential PET-MAD (214 atoms): 2,445 s on 16 vCPUs (AMD EPYC).", "a search for a step's saddles with the learned potential PET-MAD (214 atoms): 7,598 s on 16 vCPUs (Intel Xeon).", "rev-vdW-DF2 search for a saddle and its ends in our DFT code, with the learned potential PET-MAD choosing the steps, 2 runs (214 atoms): 4,167 to 11,011 s each on 16 vCPUs (AMD EPYC, Intel Xeon).", "rev-vdW-DF2 relaxation of a slab in our DFT code (168 atoms): 202 s on 16 vCPUs (Intel Xeon).", "a run of our DFT code that needed more memory, 2 runs (168 to 214 atoms): 312 to 358 s each on 16 vCPUs (AMD EPYC).", "rev-vdW-DF2 single point on a slab in our DFT code, with a search for lower electronic states, 2 runs (168 to 214 atoms): 673 to 890 s each on 32 vCPUs (AMD EPYC).", "r²SCAN+rVV10 single point on a slab in our DFT code, with a search for lower electronic states, 2 runs (168 to 214 atoms): 1,000 to 1,031 s each on 16 vCPUs (Intel Xeon).", "optB88-vdW single point on a slab in our DFT code, with a search for lower electronic states, 2 runs (168 to 214 atoms): 260 to 496 s each on 16 vCPUs (Intel Xeon).", "RPBE single point on a slab in our DFT code, with a search for lower electronic states, 2 runs (168 to 214 atoms): 431 to 758 s each on 16 vCPUs (Intel Xeon).", "rev-vdW-DF2 single point on a slab in our DFT code, with a search for lower electronic states (168 atoms): 192 s on 16 vCPUs (AMD EPYC).", "searches for saddles and their ends with a learned potential, and not DFT (214 atoms): 49 s on one shared H100.", "rev-vdW-DF2 force constants of an adsorbate by finite differences in our DFT code, 8 runs (214 atoms): 3,441 to 7,231 s each on 16 vCPUs (Intel Xeon)."]}